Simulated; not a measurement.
{"formula": "C14H18Cl2N2PdS2", "space_group": "P2_1/c", "property": "spin–orbit splittings at the band edges", "method": {"name": "r²SCAN with spin–orbit coupling", "program": "dft", "known_error": "In our tests on 11 semiconductors with no atom heavier than tellurium, r²SCAN's split-off energies were typically 5% under the measured ones (in Carrier and Wei, arXiv:cond-mat/0403409), while its gaps are usually too narrow, and its spin splittings have had only one test against measurement (Sakano et al., arXiv:1205.3005)."}, "notes": ["The bands, and so the gap, were made self-consistent with spin–orbit coupling, with no atom moved.", "The crystal has an inversion, which with time reversal keeps every level twofold, so no band's spins are split.", "Coordinates of k are in the reciprocal axes of the conventional cell."], "caution": "The crystal's structure or ground state is in some doubt; see the notes after the results.", "values": {"r²SCAN_gap_without_the_coupling_eV": 1.84, "r²SCAN_gap_with_the_coupling_eV": 1.84, "valence_top_at": "Γ", "conduction_bottom_at": "zone-boundary point k = (0, 0.5, 0.5)", "valence_spin_splitting_meV": 0, "valence_spin_splitting_coefficient_α_eV_Å": 0, "conduction_spin_splitting_meV": 0, "conduction_spin_splitting_coefficient_α_eV_Å": 0}, "structure": {"cell": {"a": 14.415, "b": 7.845, "c": 7.472, "beta": 101.91}, "sites": [["N", "4e", 0.0818, 0.0757, 0.2478], ["H", "4e", 0.0387, 0.1462, 0.3129], ["H", "4e", 0.0985, 0.5342, 0.8213], ["H", "4e", 0.1006, 0.0863, 0.7513], ["H", "4e", 0.2401, 0.5747, 0.2153], ["H", "4e", 0.2439, 0.5554, 0.6943], ["H", "4e", 0.323, 0.6729, -0.0041], ["H", "4e", 0.3738, 0.7372, 0.2245], ["H", "4e", 0.3863, 0.1055, 0.1568], ["H", "4e", 0.4445, 0.7369, 0.057], ["Pd", "2a", 0, 0, 0], ["C", "4e", 0.1632, 0.1541, 0.7308], ["C", "4e", 0.1643, 0.1689, 0.2284], ["C", "4e", 0.2428, 0.0629, 0.7102], ["C", "4e", 0.2451, 0.0827, 0.2025], ["C", "4e", 0.3239, 0.1482, 0.684], ["C", "4e", 0.3242, 0.1732, 0.1803], ["C", "4e", 0.387, 0.6719, 0.1035], ["S", "4e", 0.4272, 0.0433, 0.6539], ["Cl", "4e", 0.0779, 0.7399, 0.0328]], "relaxed_in": "r²SCAN+rVV10", "starting_structure": "a measured one from the Crystallography Open Database"}, "ground_state": {"method": "r²SCAN+rVV10", "program": "dft", "energy_above_hull_meV_per_atom": 181, "magnetic_order": "none"}, "notes_on_the_results": {"notes": ["Without the coupling, neither edge is a threefold level that lies clear of the other bands, so no split-off energy is given.", "The remaining notes are on the crystal's structure and ground state.", "In our tests on crystals of molecules, so narrow a gap in r²SCAN+rVV10 was typically 25 to 40% narrower than HSE06's."]}, "run_times": {"this_property": ["r²SCAN single point, 2 runs (78 atoms): 10 s (12 k-points) and 14 s (48 k-points) on 16 vCPUs.", "r²SCAN single point with band energies, 3 runs (78 atoms, 12 k-points): from 10 s (bands at 8 k-points) to 47 s (bands at 42 k-points) on 16 vCPUs, summing to 82 s.", "r²SCAN+SOC single point with band energies (78 atoms, 12 k-points, with a search for the band edges over many further k-points): 48 s on 16 vCPUs (Intel Xeon).", "Together these used 41 vCPU-minutes."]}}